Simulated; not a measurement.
{"formula": "Hf3PtAl3Si2", "space_group": "P-62m", "property": "optical response and colour of a metal", "method": {"name": "r²SCAN", "program": "dft", "known_error": "In our tests on 21 metals, its reflectance near 633 nm missed the measured one by 4 percentage points in the median, but by 19 to 28 in copper, TiN and AuAl₂, and in an earlier test by 38 in VN."}, "notes": ["The spectrum is that of independent particles, without local fields or spin–orbit coupling. The free electrons' damping isn't calculated, but taken as 0.1 eV. The transitions between bands are smeared by 0.1 eV, and their lifetimes, which would smooth peaks and dips, are left out.", "A reflectance is a flat surface's at normal incidence, and the colour is that of its mirror reflection in daylight. They and ε are means over polarisations. The film is free-standing and has that mean ε, and the sunlight is AM1.5G. The sphere is far smaller than the wavelength, and a value for a range is a mean over photon energy. The dip is the lowest clear local minimum from 390 to 750 nm, and its place is only rough.", "The lowest plasmon is taken as the first energy at which ε₁ rises through zero with an ε₂ under 2, or under 5 if that zero is sharp. The strongest peak of energy loss can lie far higher. Over 8 eV ε₁ often grazes zero, so the plasmon can be many eV wide, and another zero could have counted. Its energy hasn't been tested against measurement."], "values": {"unscreened_plasma_energy_of_free_electrons_eV": 3.27, "least_unscreened_plasma_energy_over_polarisations_eV": 2.61, "polarisation_of_plasmon_and_onset": "across c", "lowest_plasmon_eV": 18.27, "interband_onset_eV": null, "reflectance_percent": {"450 nm": 46, "550 nm": 56, "633 nm": 54, "650 nm": 53}, "permittivity_at_633_nm": {"ε1": 6.4, "ε2": 25}, "dip_in_reflectance": {"wavelength_nm": 440, "reflectance_percent": 44}, "interband_ε2": {"0.5 eV": 49, "0.75 eV": 39, "1 eV": 33, "1.25 eV": 28, "1.5 eV": 23, "2 eV": 25, "3 eV": 17, "5 eV": 11}, "colour_CIELAB": {"L*": 79, "a*": -4, "b*": 8, "C*": 9}, "sunlight_absorbed_by_an_opaque_piece_percent": 44, "daylight_through_a_10_nm_film_percent": 19, "width_of_hyperbolic_range_eV": 0.0, "absorption_of_a_small_sphere_in_water_um2_per_um3": {"400 to 700 nm": 12, "700 to 1350 nm": 4.9}, "mean_interband_ε2_from_800_to_2500_nm": 33}, "structure": {"cell": {"a": 6.704, "c": 3.849}, "sites": [["Hf", "3f", 0.4114, 0, 0], ["Pt", "1a", 0, 0, 0], ["Al", "3g", 0.7504, 0, 0.5], ["Si", "2d", "1/3", "2/3", 0.5]], "relaxed_in": "r²SCAN", "starting_structure": "a calculated one from the Alexandria database"}, "ground_state": {"method": "r²SCAN", "program": "dft", "energy_above_hull_meV_per_atom": 98, "magnetic_order": "none"}, "notes_on_the_results": {"notes": ["The free electrons' plasma energy is 3.27 eV (3.5 across c and 2.6 along c). The plasmon is given for light polarised across c, where the crystal conducts best. That polarisation's ε₁ first rises through zero at 1.38 eV, but with an ε₂ of 24 that is too damped to count as a plasmon. The lowest zero that is sharp, or has little loss, is the plasmon at 18.27 eV.", "Up to 8 eV, the mean ε₂ of the transitions between bands has a local peak of 21 at 3.2 eV. For light polarised across c, the ε₂ of the transitions between bands is already over 1 at 0.3 eV, the lowest energy that is looked at, so no onset is given. A clear window, in which it stays under 1 just above the plasmon, is looked for only where the plasmon lies under 5 eV.", "At 633 nm, depending on the polarisation, it reflects 56% across c and 49% along c, a contrast of 7 points.", "Between 0.5 and 5 eV, a small sphere of it in water absorbs with its most prominent peak at 2.76 eV, where its cross-section for each volume is 18 μm² per μm³ and ε is −0.34 + 13i for the polarisation that absorbs most. By 5 eV that cross-section has risen further, to 48. The sphere's plasmon needs ε₁ near −3.5 and a small ε₂.", "From 0.57 eV to 1.37 eV, ε₁ is negative for one polarisation and positive for another, and that is the widest of several such stretches. But to count as hyperbolic it has to be larger in size than ε₂ in both, and no such range is 0.05 eV wide. Within that stretch it comes nearest at 0.63 eV, where ε is −16 + 55i across c and 7.6 + 23i along c."]}, "run_times": {"this_property": ["r²SCAN single point with independent-particle optics (9 atoms, 539 k-points, 123 bands, k·p interpolation between the k-points): 2.7 min on 4 vCPUs (Intel Xeon)."]}}